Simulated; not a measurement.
{"formula": "Zr6CuTe2", "space_group": "P-62m", "property": "relaxed structure and formation energy", "method": {"name": "r²SCAN", "program": "dft", "known_error": "On compounds other than oxides and halides in our tests, it missed measured formation enthalpies by 0.06 eV per atom and volumes by 1.6% on average. Its competing phases and elements may have used any of our builds. Put on one zero, their energies agreed within 0.13 meV per atom in nine of ten, but about one magnetic run in fifty ended in another state."}, "notes": ["A learned potential took the relaxation's first steps, and DFT finished it. No distortion of lower symmetry was looked for, except any that an order of spins or orbitals brings, so the crystal may be unstable against one.", "The values with spin–orbit coupling rest on a further run, with no atom moved. All the others leave it out.", "The hull is built from a list of measured and predicted phases of these elements, in the same method. Most of those were relaxed by a learned potential and then loosely by DFT, which in a few left the potential's cell as it was.", "In our tests the cohesive energies of 22 transition metals missed by 0.4 eV per atom on average, and a compound carries its elements' errors in proportion.", "The states at the Fermi level are averaged over about 0.1 eV.", "A label such as Zr1 counts that element's sites, in the structure's order.", "The formation energy is relative to ω-Zr (lower in r²SCAN than its usual form), fcc Cu and trigonal Te.", "Our list of phases has no other structure of this formula, so none was compared."], "structure": {"cell": {"a": 7.654, "c": 3.818}, "sites": [["Zr", "3f", 0.4078, 0, 0], ["Zr", "3g", 0.7604, 0, 0.5], ["Cu", "1a", 0, 0, 0], ["Te", "2d", "1/3", "2/3", 0.5]], "relaxed_in": "r²SCAN", "before_relaxation": {"source": "a calculated one from the Alexandria database", "space_group": "P-62m", "cell": {"a": 7.692, "c": 3.816}, "sites": [["Zr", "3f", 0.4068, 0, 0], ["Zr", "3g", 0.7591, 0, 0.5], ["Cu", "1a", 0, 0, 0], ["Te", "2d", "1/3", "2/3", 0.5]]}}, "values": {"formation_energy_eV_per_atom": -0.587, "energy_above_hull_meV_per_atom": 0, "cohesive_energy_eV_per_atom": 5.32, "band_gap_eV": 0.0, "states_at_fermi_level_per_eV_per_atom": 0.47, "unenhanced_sommerfeld_coefficient_mJ_per_K2_per_mol_of_atoms": 1.12, "density_g_per_cm3": 7.43, "volume_Å3_per_atom": 21.52, "magnetic_order": "none", "formation_energy_with_spin_orbit_eV_per_atom": -0.583, "band_gap_with_spin_orbit_eV": 0.0, "states_at_fermi_level_with_spin_orbit_per_eV_per_atom": 0.47, "dimensions_of_bonding": 3, "is_polar": false, "nearest_neighbours_Å": {"Zr–Cu": 2.65, "Zr–Te": 2.98}, "neighbours": {"Zr1": "4 Te at 3.00 Å, 1 Cu at 3.12 Å and 6 Zr (2 at 3.31 and 4 at 3.32 Å)", "Zr2": "2 Cu at 2.65 Å (92° apart), 2 Te at 2.98 Å and 8 Zr (2 at 3.18, 2 at 3.31 and 4 at 3.32 Å)", "Cu": "9 Zr (6 at 2.65 and 3 at 3.12 Å)", "Te": "9 Zr (3 at 2.98 and 6 at 3.00 Å)"}, "shortest_distances_of_other_pairs_Å": {"Cu–Cu": 3.82}, "lowest_mixture_of_other_formulas": [{"formula": "Zr3Te", "space_group": "I-4", "share_of_atoms": 0.711, "formation_energy_eV_per_atom": -0.577, "structure_is_from": "the Materials Project"}, {"formula": "Zr7Cu10", "space_group": "Cmce", "share_of_atoms": 0.189, "formation_energy_eV_per_atom": -0.183, "structure_is_from": "the Materials Project"}, {"formula": "Zr5Te4", "space_group": "I4/m", "share_of_atoms": 0.1, "formation_energy_eV_per_atom": -0.961, "structure_is_from": "the Materials Project"}], "energy_above_that_mixture_meV_per_atom": -47}, "notes_on_the_results": {"notes": ["Through its 4 Te, Zr1 shares edges with 8 Zr, and corners with 16 Zr (Zr–Te–Zr 67 to 141°). Through its 2 Te, Zr2 shares edges with 2 Zr, and corners with 12 Zr (Zr–Te–Zr 67 to 141°). That count leaves out Cu.", "The relaxed crystal is itself among the listed phases, one from Alexandria.", "No lower state came from starting with parallel spins."]}, "run_times": {"relaxation_and_ground_state": ["The learned potential PET-MAD, first guess at the structure, which DFT may not use (9 atoms): 13 s on 4 vCPUs (AMD EPYC).", "r²SCAN single point, 5 runs (9 atoms): from 12 s (225 k-points, light settings) to 25 s (637 k-points) on 4 vCPUs (AMD EPYC), summing to 1.7 min.", "r²SCAN relaxation (9 atoms, 250 k-points, 6 steps): 40 s on 4 vCPUs (AMD EPYC).", "r²SCAN single point with band energies (9 atoms, 250 k-points, bands at 128 k-points): 15 s on 16 vCPUs (AMD EPYC).", "r²SCAN single point with density of states (9 atoms, 128 k-points, 1,024-point k-mesh for the density of states): 24 s on 4 vCPUs (AMD EPYC).", "r²SCAN+SOC single point with density of states (9 atoms, 128 k-points, 1,024-point k-mesh for the density of states): 25 s on 16 vCPUs (AMD EPYC).", "Together these used 23 vCPU-minutes."]}}